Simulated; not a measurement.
{"formula": "Cd2OSe", "space_group": "I-42d", "property": "refractive index and optical absorption", "method": {"name": "r²SCAN by independent particles, moved to HSE06's gap, without excitons, local fields, phonons or spin–orbit coupling", "program": "dft", "known_error": "In our tests on 54 crystals with direct gaps over 1.2 eV, it missed the refractive index measured below the gap by 3% on average, while Abbe numbers were about a quarter too high, and absorption near the edge was often only half the measured."}, "notes": ["The remaining notes are on the crystal's structure and ground state.", "The gap of an oxide of Zn, Cd, In or tetravalent Sn in r²SCAN is often half the real one."], "caution": "Some of these results are doubtful; see the notes after them.", "values": {"refractive_index_at_long_wavelengths": 2.56, "electronic_permittivity": 6.54, "refractive_index_at_589_nm": 2.51, "refractive_index_at_589_nm_by_polarisation": {"across c": 2.57, "along c": 2.39}, "birefringence_at_long_wavelengths": 0.081, "birefringence_at_589_nm": 0.174, "abbe_number": null, "onset_of_direct_absorption_at_1_per_μm_eV": 0.88, "onset_above_band_gap_eV": 0.04, "onset_of_direct_absorption_at_10_per_μm_eV": 2.23, "direct_absorption_at_589_nm_per_μm": 9.4, "efficiency_of_an_ideal_solar_cell_0.5_μm_thick_by_direct_absorption_percent": 25.6}, "structure": {"cell": {"a": 5.609, "c": 10.962}, "sites": [["Cd", "8d", 0.1815, 0.25, 0.125], ["O", "4a", 0, 0, 0], ["Se", "4b", 0, 0, 0.5]], "relaxed_in": "r²SCAN", "starting_structure": "a calculated one from the Alexandria database"}, "ground_state": {"method": "r²SCAN", "program": "dft", "energy_above_hull_meV_per_atom": 84, "magnetic_order": "none"}, "notes_on_the_results": {"notes": ["Every transition is moved up by 0.54 eV, which makes the least direct gap 0.84 eV, as in HSE06. That is also its band gap.", "The transition across r²SCAN's least direct gap, at Γ, is allowed: its Kane energy 2|p|²/m is 2.21 eV, as a mean over polarisations (0.00 across c and 6.6 along c).", "Some polarisation reaches 1 per μm at 0.84 eV, and at 1.12 eV all of them do, a spread of 0.28 eV. By axis, it is first reached at 1.12 eV across c and 0.84 eV along c.", "Up to 8 eV, the mean ε₂, smoothed, has peaks of 4.1 at 3.9 eV, 5.4 at 4.5 eV, 4.7 at 5.7 eV and 6.8 at 7.3 eV.", "Light of 589 nm lies above the direct gap, so the index there is the real part of a complex one, which we haven't tested and which can change fast with the wavelength. The mean index doesn't rise from 656 nm to 486, where it is 2.54 and 2.48, so it has no Abbe number.", "Sunlight (AM1.5G) offers 52.6 mA/cm² above the band gap of 0.84 eV, of which a film 500 nm thick on a mirror, with no reflection at its front, absorbs 50.5. With only the radiative loss of a perfect absorber with that gap, a film's efficiency would be 25.6%. That is as uncertain as the absorption near the edge.", "The shift exceeds the gap that it corrects, so the strength of the absorption near the edge is uncertain.", "The onsets share the error of HSE06's gap. In our tests on 27 semiconductors to which it gave under 1 eV, HSE06 missed the measured gap by 0.2 eV on average."]}, "run_times": {"this_property": ["HSE06 single point (8 atoms, 5×5×5 k-mesh): 14 s on 16 vCPUs (AMD EPYC).", "HSE06 single point with band energies (8 atoms, 5×5×5 k-mesh, bands at 3 k-points): 45 s on 16 vCPUs (AMD EPYC).", "r²SCAN single point with independent-particle optics, 2 runs (8 atoms, 200 k-points): 17 s (1 k-point for the optics, 11 empty bands) and 13 min (34 empty bands) on 4 vCPUs (AMD EPYC).", "Together these used 70 vCPU-minutes."]}}